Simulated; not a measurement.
{"formula": "Y2Rh2Al", "space_group": "Immm", "property": "plasma frequency and Fermi velocity", "method": {"name": "r²SCAN", "program": "The DFT code and BoltzTraP2 26.3.1", "known_error": "In our tests on 28 metals, its plasma frequencies missed the measured ones by 13% in the median and were mostly too high, most of all in the magnets Fe and FeSn, at 1.7 and 2.6 times the measured."}, "notes": ["BoltzTraP2 interpolated the bands from 2325 irreducible k-points. The sums over the Fermi surface are at 300 K, without spin–orbit coupling. The plasma frequency is Drude's, unscreened. All electrons are taken to have one mean free path λ, which isn't calculated. Correlations that make electrons heavier are left out."], "values": {"plasma_frequency_eV": 3.64, "rms_fermi_velocity_1e5_m_per_s": 4.52, "resistivity_times_mean_free_path_1e-16_ohm_m2": 18.8, "lowest_plasma_frequency_eV": 2.47, "highest_plasma_frequency_eV": 5.05, "resistivity_times_mean_free_path_along_best_axis_1e-16_ohm_m2": 11.3, "resistivity_times_mean_free_path_along_worst_axis_1e-16_ohm_m2": 32.8}, "structure": {"cell": {"a": 4.086, "b": 5.827, "c": 8.434}, "sites": [["Y", "4i", 0, 0, 0.3008], ["Rh", "4g", 0, 0.2548, 0], ["Al", "2b", 0, 0.5, 0.5]], "relaxed_in": "r²SCAN", "starting_structure": "a calculated one, made by putting other elements into a structure from the Materials Project or the Crystallography Open Database and relaxing it with the learned potential PET-OMat"}, "ground_state": {"method": "r²SCAN", "program": "dft", "energy_above_hull_meV_per_atom": 0, "magnetic_order": "none"}, "notes_on_the_results": {"notes": ["The plasma frequency is 5.05 eV along a, 2.85 along c and 2.47 along b, with a root mean square of 3.64. On their own k-mesh, these sums have 0.50 states per eV and atom at the Fermi level.", "The resistivity times λ is 11.3 × 10⁻¹⁶ Ω m² along a, 25.0 along c and 32.8 along b, with a harmonic mean of 18.8."]}, "run_times": {"this_property": ["r²SCAN single point with band energies, 5 runs (5 atoms, 576 k-points): from 18 s to 24 s (both of those: bands at 320 k-points) on 4 vCPUs (AMD EPYC), summing to 1.8 min.", "r²SCAN single point with band energies, 2 runs (5 atoms, 576 k-points): 11 s (bands at 911 k-points) and 24 s (bands at 2,325 k-points) on 16 vCPUs (AMD EPYC).", "BoltzTraP2, band interpolation and Boltzmann transport, 4 runs (5 atoms, 5 bands): from 7 s (136 irreducible k-points) to 29 s (2,325 irreducible k-points) on 4 vCPUs (Intel Xeon), summing to 56 s.", "Together these used 20 vCPU-minutes."]}}